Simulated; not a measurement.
{"formula": "C10H13Cl2NO4", "space_group": "P-1", "property": "electric field gradients and quadrupole couplings", "method": {"name": "r²SCAN+rVV10", "program": "dft", "known_error": "In our tests on 74 crystals, 83 quadrupole couplings of various elements lay typically 10% from the measured ones, and within 25% four times in five, though small ones can be far off."}, "notes": ["The gradients are for atoms at rest. Vzz is the tensor's principal value of largest size. A coupling is the size of eQVzz/h, for the isotope's tabulated quadrupole moment Q (Stone, IAEA, INDC(NDS)-0833, 2021). A site's number counts its element's sites in the structure's order.", "Our tests had no ²H, and no ¹⁴N in a molecule. Where water or a CH₃, NH₃ or NH₄ group turns, a measured coupling is an average, and can be far smaller."], "caution": "Some of these results are doubtful; see the notes after them.", "values": {"sites": {"C1": {"Vzz_1e21_V_per_m2": 0.94, "asymmetry": 0.53}, "C2": {"Vzz_1e21_V_per_m2": 3.91, "asymmetry": 0.2}, "C3": {"Vzz_1e21_V_per_m2": 4.09, "asymmetry": 0.1}, "C4": {"Vzz_1e21_V_per_m2": 3.23, "asymmetry": 0.47}, "C5": {"Vzz_1e21_V_per_m2": 0.93, "asymmetry": 0.31}, "C6": {"Vzz_1e21_V_per_m2": 3.79, "asymmetry": 0.21}, "C7": {"Vzz_1e21_V_per_m2": 3.58, "asymmetry": 0.22}, "C8": {"Vzz_1e21_V_per_m2": 3.97, "asymmetry": 0.01}, "C9": {"Vzz_1e21_V_per_m2": -3.26, "asymmetry": 0.45}, "C10": {"Vzz_1e21_V_per_m2": 3.26, "asymmetry": 0.44}, "H1": {"Vzz_1e21_V_per_m2": 2.54, "asymmetry": 0.08, "isotope": "2H", "quadrupole_coupling_size_MHz": 0.176, "highest_NQR_line_MHz": 0.135}, "H2": {"Vzz_1e21_V_per_m2": 2.77, "asymmetry": 0.03, "isotope": "2H", "quadrupole_coupling_size_MHz": 0.192, "highest_NQR_line_MHz": 0.145}, "H3": {"Vzz_1e21_V_per_m2": 2.8, "asymmetry": 0.02, "isotope": "2H", "quadrupole_coupling_size_MHz": 0.193, "highest_NQR_line_MHz": 0.146}, "H4": {"Vzz_1e21_V_per_m2": 2.74, "asymmetry": 0.08, "isotope": "2H", "quadrupole_coupling_size_MHz": 0.189, "highest_NQR_line_MHz": 0.146}, "H5": {"Vzz_1e21_V_per_m2": 2.54, "asymmetry": 0.03, "isotope": "2H", "quadrupole_coupling_size_MHz": 0.176, "highest_NQR_line_MHz": 0.133}, "H6": {"Vzz_1e21_V_per_m2": 2.83, "asymmetry": 0.03, "isotope": "2H", "quadrupole_coupling_size_MHz": 0.195, "highest_NQR_line_MHz": 0.148}, "H7": {"Vzz_1e21_V_per_m2": 2.71, "asymmetry": 0.03, "isotope": "2H", "quadrupole_coupling_size_MHz": 0.188, "highest_NQR_line_MHz": 0.142}, "H8": {"Vzz_1e21_V_per_m2": 2.72, "asymmetry": 0.07, "isotope": "2H", "quadrupole_coupling_size_MHz": 0.188, "highest_NQR_line_MHz": 0.144}, "H9": {"Vzz_1e21_V_per_m2": 2.64, "asymmetry": 0.07, "isotope": "2H", "quadrupole_coupling_size_MHz": 0.183, "highest_NQR_line_MHz": 0.14}, "H10": {"Vzz_1e21_V_per_m2": 2.79, "asymmetry": 0.02, "isotope": "2H", "quadrupole_coupling_size_MHz": 0.193, "highest_NQR_line_MHz": 0.146}, "H11": {"Vzz_1e21_V_per_m2": 2.8, "asymmetry": 0.03, "isotope": "2H", "quadrupole_coupling_size_MHz": 0.194, "highest_NQR_line_MHz": 0.147}, "H12": {"Vzz_1e21_V_per_m2": 2.67, "asymmetry": 0.08, "isotope": "2H", "quadrupole_coupling_size_MHz": 0.184, "highest_NQR_line_MHz": 0.142}, "H13": {"Vzz_1e21_V_per_m2": 3.17, "asymmetry": 0.09, "isotope": "2H", "quadrupole_coupling_size_MHz": 0.219, "highest_NQR_line_MHz": 0.169}, "O1": {"Vzz_1e21_V_per_m2": -17.6, "asymmetry": 0.22, "isotope": "17O", "quadrupole_coupling_size_MHz": 10.9, "highest_NQR_line_MHz": 3.23}, "O2": {"Vzz_1e21_V_per_m2": -14.2, "asymmetry": 0.38, "isotope": "17O", "quadrupole_coupling_size_MHz": 8.79, "highest_NQR_line_MHz": 2.57}, "O3": {"Vzz_1e21_V_per_m2": 13.5, "asymmetry": 0.39, "isotope": "17O", "quadrupole_coupling_size_MHz": 8.35, "highest_NQR_line_MHz": 2.44}, "O4": {"Vzz_1e21_V_per_m2": -15.7, "asymmetry": 0.18, "isotope": "17O", "quadrupole_coupling_size_MHz": 9.7, "highest_NQR_line_MHz": 2.89}, "N": {"Vzz_1e21_V_per_m2": -1.93, "asymmetry": 0.94, "isotope": "14N", "quadrupole_coupling_size_MHz": 0.954, "highest_NQR_line_MHz": 0.939}, "Cl1": {"Vzz_1e21_V_per_m2": 36.3, "asymmetry": 0.14, "Vzz_axis": "towards a neighbouring C", "isotope": "35Cl", "quadrupole_coupling_size_MHz": 71.6, "highest_NQR_line_MHz": 35.9}, "Cl2": {"Vzz_1e21_V_per_m2": 35.5, "asymmetry": 0.1, "Vzz_axis": "towards a neighbouring C", "isotope": "35Cl", "quadrupole_coupling_size_MHz": 70.1, "highest_NQR_line_MHz": 35.1}}}, "structure": {"cell": {"a": 8.922, "b": 8.935, "c": 9.341, "alpha": 101.33, "beta": 115.95, "gamma": 109.1}, "sites": [["C", "2i", 0.0434, 0.3324, 0.3171], ["C", "2i", 0.1233, 0.6318, 0.7465], ["C", "2i", 0.2206, 0.893, 0.4438], ["C", "2i", 0.2615, 0.8792, 0.2983], ["C", "2i", 0.2404, 0.3721, 0.0191], ["C", "2i", 0.2764, 0.4919, 0.9306], ["C", "2i", 0.2766, 0.0618, 0.5582], ["C", "2i", 0.346, 0.031, 0.2819], ["C", "2i", 0.3608, 0.2052, 0.5372], ["C", "2i", 0.4001, 0.1957, 0.3952], ["H", "2i", -0.0033, 0.4419, 0.811], ["H", "2i", 0.0301, 0.2401, 0.2105], ["H", "2i", 0.049, 0.277, 0.412], ["H", "2i", 0.1127, 0.5421, 0.6407], ["H", "2i", 0.1506, 0.633, 0.9807], ["H", "2i", 0.1119, 0.2501, 0.9275], ["H", "2i", 0.1748, 0.452, 0.3788], ["H", "2i", 0.2573, 0.7488, 0.8125], ["H", "2i", 0.274, 0.4288, 0.8166], ["H", "2i", 0.2277, 0.432, 0.1241], ["H", "2i", 0.3573, 0.3429, 0.0762], ["H", "2i", 0.4113, 0.609, 1.0193], ["H", "2i", 0.4593, 0.4472, 0.5973], ["O", "2i", 0.1373, 0.7585, 0.4513], ["O", "2i", 0.2111, 0.7295, 0.2031], ["O", "2i", 0.4087, 0.3598, 0.6367], ["O", "2i", 0.4767, 0.3348, 0.3875], ["N", "2i", 0.1278, 0.5485, 0.8708], ["Cl", "2i", 0.2265, 0.0774, 0.7171], ["Cl", "2i", 0.3812, 0.0188, 0.113]], "relaxed_in": "r²SCAN+rVV10", "starting_structure": "a measured one from the Crystallography Open Database"}, "ground_state": {"method": "r²SCAN+rVV10", "program": "dft", "energy_above_hull_meV_per_atom": 259, "magnetic_order": "none"}, "notes_on_the_results": {"notes": ["By Löwdin's projections, Cl1's p orbital along the axis of Vzz holds 1.26 electrons, and the two across it 1.93 each on average; Cl2's p orbital along the axis of Vzz holds 1.27 electrons, and the two across it 1.94 each on average. These counts move charge from anions to cations, so they compare only between sites with like neighbours, and to about 0.03 electron. In our tests such counts followed large changes of a gradient, but not always those of about 10%.", "Where the asymmetry is near 1, Vzz's sign and axis say little.", "The remaining notes are on the crystal's structure and ground state.", "The crystal's relaxation moved far from the starting structure.", "Its volume ends 10% smaller than in the measured structure from which it began. The calculation leaves out thermal and zero-point expansion.", "In our tests on crystals of molecules, so narrow a gap in r²SCAN+rVV10 was typically 25 to 40% narrower than HSE06's, which may itself be too narrow."]}, "run_times": {"this_property": ["r²SCAN+rVV10 single point with electric field gradients (60 atoms, 72 k-points): 30 s on 16 vCPUs (AMD EPYC).", "r²SCAN+rVV10 single point (60 atoms, 72 k-points): 43 s on 16 vCPUs (AMD EPYC).", "Together these used 19 vCPU-minutes."]}}